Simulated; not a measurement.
{"formula": "MgPd12Al3", "space_group": "P4/mmm", "property": "Bader charges", "method": {"name": "r²SCAN, with Bader's analysis of the density", "program": "our DFT code", "known_error": "In our tests on over 100 crystals, our DFT code's and VASP's mean charges of an element differed by 0.01 e in the median, and by about 0.3 e at most, in perchlorates, where our DFT code's match a calculation with all the electrons."}, "notes": ["Sites are numbered by element in the order of the structure's list, and are given only where an element's atoms differ by 0.05 e or more.", "A Bader charge is not an oxidation state: in a salt it's usually smaller, and in an alloy it also counts how the atoms share the space.", "Our own script averages the atoms' charges, and gives any maximum of the density on a bond between two like atoms of a non-metal or metalloid to those atoms.", "Electrons between the atoms, as in an electride, count as an atom's unless the density has a maximum there."], "values": {"mean_charges_e": {"Mg": 1.62, "Pd": -0.57, "Al": 1.76}, "charges_of_unlike_sites_e": {"Pd1": -0.6, "Pd2": -0.55, "Pd3": -0.53, "Pd4": -0.58, "Pd5": -0.59}, "mean_basin_volumes_Å3": {"Mg": 5.4, "Pd": 17.3, "Al": 7.2}}, "structure": {"cell": {"a": 3.897, "c": 15.465}, "sites": [["Mg", "1a", 0, 0, 0], ["Pd", "1c", 0.5, 0.5, 0], ["Pd", "1d", 0.5, 0.5, 0.5], ["Pd", "2h", 0.5, 0.5, 0.2529], ["Pd", "4i", 0, 0.5, 0.1302], ["Pd", "4i", 0, 0.5, 0.3762], ["Al", "1b", 0, 0, 0.5], ["Al", "2g", 0, 0, 0.2515]], "relaxed_in": "r²SCAN", "starting_structure": "a calculated one from the Alexandria database"}, "ground_state": {"method": "r²SCAN", "program": "our DFT code", "energy_above_hull_meV_per_atom": 40, "magnetic_order": "none"}, "run_times": {"this_property": ["Our DFT code, r²SCAN single point with Bader charges (16 atoms, 864 k-points): 12 s on 16 vCPUs (AMD EPYC)."]}}